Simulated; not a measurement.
{"series": "Knocking Mo, kicked with one shared ligand, off bare Mo(100), along the normal, after a modification (4 in the cell, or 5.1 per nm²)", "what_changes": "the modifier, and with it the site", "about": "These values are gathered from the members' own records, and the series may have further members that aren't given here. A pair of members is compared in the methods that have both. The methods disagree on it if two put it in opposite orders, each by more than any stated margin, and it's otherwise too close to tell if one is within that margin. Signs are counted likewise. A percentage is null where the mean size is within the margin. Agreement between methods doesn't show that they're right.", "quantities": [{"quantity": "the least kick that takes it off, in eV", "methods_and_checks": ["Molecular dynamics in r²SCAN in VASP, on few k-points, with each threshold found to within 3%. Where surfaces are compared, each has one site, chosen for its few bonds to the host, and beside a foreign atom if any is. It needn't be the easiest site. A group's atoms all get the same velocity, and the threshold for a recoil of just one of them could be quite different. A sample was searched again in other functionals. Three thresholds in r²SCAN were checked against electron-beam damage. A threshold's largest part is the energy to free an atom, which was checked by 24 elements' cohesive energies, without zero-point or spin–orbit terms. In r²SCAN those are a mean of 0.36 eV (6%) off, and the differences between elements 0.51 eV (25%), of which 94% have the right sign. The three thresholds meet the marks that were set beforehand, but those differences miss theirs, of 20%, so a comparison between elemental solids is rough."], "members": [{"member": "added Cl: MoCl from atom 48, with 10 bonds to Mo", "r²SCAN": 7.97}, {"member": "added F: MoF from atom 24, with 10 bonds to Mo", "note": "Its own record lists doubts.", "r²SCAN": 7.14}, {"member": "added S: MoS from atom 32, with 14 bonds to Mo and S", "note": "Mo leaves. After a weaker kick it comes back while moving fast sideways, and might then bounce off.", "r²SCAN": 10.6}]}, {"quantity": "the frozen removal energy, in eV", "methods_and_checks": ["In VASP, on few k-points. The energy to take the kicked atoms far away with every atom frozen, theirs and the slab's, as single points on the r²SCAN structure. The slab and the free atoms are each neutral, and each the lowest that a few starting spins led to. The other methods start from r²SCAN's electronic states, and only rVV10 has long-range dispersion. Nothing relaxes, so it's more than a desorption energy. It can't be measured."], "members": [{"member": "added Cl: MoCl from atom 48, with 10 bonds to Mo", "r²SCAN": 7.53, "r²SCAN+rVV10": 8.05, "PBEsol": 8.89, "RPBE": 6.84}, {"member": "added F: MoF from atom 24, with 10 bonds to Mo", "note": "Its own record lists doubts.", "r²SCAN": 7.1, "r²SCAN+rVV10": 7.54, "PBEsol": 8.47, "RPBE": 6.46}, {"member": "added S: MoS from atom 32, with 14 bonds to Mo and S", "r²SCAN": 10.24, "r²SCAN+rVV10": 10.83, "PBEsol": 11.86, "RPBE": 9.22}], "agreement": {"margin": 0.1, "all methods": {"on_each_member's_sign": {"agree": 3, "disagree": 0}, "on_each_pair's_order": {"agree": 3, "disagree": 0}}, "r²SCAN+rVV10 against r²SCAN": {"on_each_member's_sign": {"agree": 3, "disagree": 0}, "on_each_pair's_order": {"agree": 3, "disagree": 0}, "mean_difference": 0.517, "mean_absolute_difference_as_percent_of_the_mean_size": 6.2, "mean_absolute_difference_in_changes_between_members_as_percent_of_their_mean_size": 4.8}, "PBEsol against r²SCAN": {"on_each_member's_sign": {"agree": 3, "disagree": 0}, "on_each_pair's_order": {"agree": 3, "disagree": 0}, "mean_difference": 1.45, "mean_absolute_difference_as_percent_of_the_mean_size": 17.5, "mean_absolute_difference_in_changes_between_members_as_percent_of_their_mean_size": 8.3}, "RPBE against r²SCAN": {"on_each_member's_sign": {"agree": 3, "disagree": 0}, "on_each_pair's_order": {"agree": 3, "disagree": 0}, "mean_difference": -0.783, "mean_absolute_difference_as_percent_of_the_mean_size": 9.4, "mean_absolute_difference_in_changes_between_members_as_percent_of_their_mean_size": 12.1}}}]}